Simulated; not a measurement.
{"guest": "S", "face": "tetragonal MoSi₂(112)", "about": "S in place of Mo, from the face inwards. That bears on whether it gathers at the face of a growing film of MoSi2, or is buried in it. The face was cut from the crystal with a = 3.22, c = 7.87 Å, with Si outermost. Its outer atoms shift off their symmetric places, in patterns that lie within 0.02 eV a cell of one another.", "method": "Plane-wave PAW DFT in VASP 6.6.1, with its usual datasets at 450 eV. rev-vdW-DF2 made the structures, from the proposals of the learned potential PET-MAD. RPBE, BEEF-vdW and r²SCAN+rVV10 are single points on those, with all lengths scaled to each one's own lattice. The face is an ideal one, in a small cell with no other defect, and energies are electronic unless they say otherwise. The slab is Mo20Si48, 10.3 Å thick with its lowest 20 atoms held, in a cell of 0.83 nm² by 24 Å. Its k-mesh is 3×2 shifted for structures and 4×4 shifted for energies, which are extrapolated from a Gaussian smearing of 0.2 eV, and have a dipole correction. The slab's runs have no spin, and each state was tested for a magnet from one start in rev-vdW-DF2. As the clean slab relaxed, an atom moved by 0.34 Å from the ideal cut. Against rev-vdW-DF2's, lengths are +0.5% in RPBE, +0.0% in BEEF-vdW, -0.5% in r²SCAN+rVV10. The guest is counted from H2S less H2, in the gas, and the atom that it replaces from solid Mo, which needn't be in equilibrium with this compound.", "search": "One Mo atom was replaced in each of 3 of its planes. At each site, PET-MAD relaxed 32 starts up to 1.5 Å off the site, and DFT the lowest one or two that stayed within 2.4 Å of it and left the other atoms on theirs. Any structure in which whole planes of the film had slid was set aside, even if lower, since these values are for the unfaulted film. The guest may be lower between the atoms, on top of the face, or where a neighbour has filled the site, none of which is sought here, and nor is any barrier.", "known_errors": ["Our check against measurements, mostly quoted ones, had only lone atoms in pure metals, with no halogen and only two on a lattice site. It added the interstitials' zero-point energies. For the deepest H's energy against the enthalpy of solution in the bulk, in 14 cases (H), rev-vdW-DF2 was off by a mean 0.11 eV (24% of their mean size), and by 21% in the changes between them, which met our mark. The first figure is 42% in RPBE, 52% in BEEF-vdW and 23% in r²SCAN+rVV10. For the face's state against the deepest, beside the enthalpy of segregation, in 15 cases (C, S, Si and H), rev-vdW-DF2 was off by a mean 0.29 eV (23% of their mean size), and by 56% in the changes between them, which missed our mark. The first figure is 25% in RPBE, 25% in BEEF-vdW and 30% in r²SCAN+rVV10. Those on a lattice site were off by 0.70 eV (50%) and 0.75 eV (79%), against measurements that we had marked beforehand as weak.", "In random samples, the differences between a case's states and tops moved by a mean 0.01 eV (1% of their mean size) and at most 0.10 eV, in 174 cases, with two more k-points each way in rev-vdW-DF2. Lone atoms' formation energies then moved by a mean 0.01 eV (1% of their mean size) and at most 0.14 eV, in 171 cases. The Bader charges' grid wasn't tested.", "Our DFT code, a second code with its own datasets, differed on the energies between states and tops by a mean 0.02 eV (1% of their mean size) and at most 0.14 eV, in 122 cases, and in r²SCAN+rVV10 by a mean 0.02 eV (1% of their mean size) and at most 0.15 eV, in 122 cases. It didn't repeat the formation energies.", "On lattice sites, a larger slab moved those differences in rev-vdW-DF2 by a mean 0.11 eV (13% of their mean size) and at most 0.53 eV, in 18 cases, and the formation energies by a mean 0.09 eV (5% of their mean size) and at most 0.59 eV, in 20 cases.", "Between the atoms, a larger slab moved those differences in rev-vdW-DF2 by a mean 0.08 eV (4% of their mean size) and at most 0.37 eV, in 9 cases, and the formation energies by a mean 0.05 eV (4% of their mean size) and at most 0.20 eV, in 9 cases.", "With three times the starts, on the same potential, 1 of 119 states and 1 of 15 tops were new or over 0.05 eV lower."], "sites": [{"site_under_the_outermost_atoms_Å": 1.1, "the_guest_lies": "beside or over the vacancy, rather than in it", "formation_energy_eV": {"rev-vdW-DF2": 1.95, "RPBE": 2.51, "BEEF-vdW": 2.23, "r²SCAN+rVV10": 2.36, "range": "0.56 eV, 25% of their mean size", "signs": "agree"}, "energy_over_that_at_5.0_Å_eV": {"rev-vdW-DF2": -2.5, "RPBE": -2.62, "BEEF-vdW": -2.72, "r²SCAN+rVV10": -2.96, "range": "0.46 eV, 17% of their mean size", "signs": "agree"}, "in_rev-vdW-DF2": {"move_off_the_site_Å": 2.38, "height_over_the_clean_face's_outermost_atoms_Å": 0.91, "nearest_neighbours_Å": {"Si": [2.16, 2.35]}, "bader_charge_e": -1.1, "largest_move_of_a_film_atom_Å": 0.8, "it_and_its_neighbours_Å": "S 0.00 0.00 0.91; Si 1.37 1.16 -0.29; Si -1.15 -1.61 -0.35"}}, {"site_under_the_outermost_atoms_Å": 3.1, "the_guest_lies": "beside or over the vacancy, rather than in it", "formation_energy_eV": {"rev-vdW-DF2": 3.65, "RPBE": 4.35, "BEEF-vdW": 4.15, "r²SCAN+rVV10": 4.39, "range": "0.74 eV, 18% of their mean size", "signs": "agree"}, "energy_over_that_at_5.0_Å_eV": {"rev-vdW-DF2": -0.8, "RPBE": -0.78, "BEEF-vdW": -0.8, "r²SCAN+rVV10": -0.93, "range": "0.15 eV, 18% of their mean size", "signs": "agree"}, "in_rev-vdW-DF2": {"move_off_the_site_Å": 0.96, "height_over_the_clean_face's_outermost_atoms_Å": -2.28, "nearest_neighbours_Å": {"Si": [2.24, 2.29, 2.38], "Mo": [2.53]}, "bader_charge_e": -1.23, "largest_move_of_a_film_atom_Å": 0.41, "it_and_its_neighbours_Å": "S 0.00 0.00 -2.28; Si -2.01 -0.96 -2.45; Si 0.42 0.49 -0.09; Si 0.37 -2.09 -1.21; Mo -1.79 1.39 -1.16"}}, {"site_under_the_outermost_atoms_Å": 5.0, "the_guest_lies": "beside or over the vacancy, rather than in it", "formation_energy_eV": {"rev-vdW-DF2": 4.45, "RPBE": 5.13, "BEEF-vdW": 4.95, "r²SCAN+rVV10": 5.31, "range": "0.86 eV, 17% of their mean size", "signs": "agree"}, "in_rev-vdW-DF2": {"move_off_the_site_Å": 0.88, "height_over_the_clean_face's_outermost_atoms_Å": -5.07, "nearest_neighbours_Å": {"Si": [2.25, 2.25, 2.3, 2.72], "Mo": [2.6]}, "bader_charge_e": -1.33, "largest_move_of_a_film_atom_Å": 0.36, "it_and_its_neighbours_Å": "S 0.00 0.00 -5.07; Si -0.56 -1.68 -6.47; Si 2.01 -0.41 -4.14; Si -0.39 -1.73 -3.61; Mo 1.77 -0.40 -6.93; Si -0.49 0.73 -7.64"}}], "doubts": ["Some of these results are doubtful; see the notes after them."], "notes_on_the_results": {"doubts": ["The state at 1.1 Å isn't the lowest that was found. A structure with the guest over 2.4 Å from the site lies 0.44 eV lower, in rev-vdW-DF2 on the structures' mesh, and such structures weren't sought for themselves."]}, "run_times": ["rev-vdW-DF2 single points on a crystal at several volumes in VASP, 2 runs (1 to 3 atoms): 353 to 444 s each on 16 vCPUs (AMD EPYC).", "RPBE single points on a crystal at several volumes in VASP, 2 runs (1 to 3 atoms): 25 to 72 s each on 16 vCPUs (AMD EPYC).", "BEEF-vdW single points on a crystal at several volumes in VASP, 2 runs (1 to 3 atoms): 420 to 454 s each on 16 vCPUs (AMD EPYC).", "r²SCAN+rVV10 single points on a crystal at several volumes in VASP, 2 runs (1 to 3 atoms): 94 to 568 s each on 16 vCPUs (AMD EPYC).", "a search with the learned potential PET-MAD, 4 runs (68 atoms): 67 to 134 s each on 16 vCPUs (AMD EPYC).", "rev-vdW-DF2 relaxation of a slab in VASP, with the learned potential PET-MAD choosing the steps, 9 runs (68 atoms): 551 to 1,199 s each on 16 vCPUs (AMD EPYC, Intel Xeon).", "rev-vdW-DF2 single point on a slab in VASP, with Bader's charges by critic2, 4 runs (68 atoms): 493 to 693 s each on 16 vCPUs (AMD EPYC).", "RPBE, BEEF-vdW and r²SCAN+rVV10 single points on a slab in VASP, 4 runs (68 atoms): 2,076 to 4,093 s each on 16 vCPUs (AMD EPYC, Intel Xeon).", "rev-vdW-DF2 test for spin in VASP, 4 runs (68 atoms): 929 to 1,353 s each on 16 vCPUs (AMD EPYC, Intel Xeon).", "rev-vdW-DF2 relaxation of a molecule, and its single points in four functionals, in VASP, 2 runs (2 to 3 atoms): 132 to 206 s each on 16 vCPUs (AMD EPYC)."]}